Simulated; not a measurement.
{"formula": "Ba2ZnBiSb", "space_group": "Cmc2_1", "property": "effective masses", "method": {"name": "r²SCAN+rVV10 without spin–orbit coupling or phonons, as the bare bands' conductivity masses, averaged over each edge's carriers at 300 K", "program": "The DFT code and BoltzTraP2 26.3.1"}, "notes": ["A carrier's mass is the harmonic mean over directions.", "The distance to the next band is the least at one k-point, among the states within 0.1 eV of the edge.", "A density-of-states mass gives the effective density of states at 300 K, and can lie under the conductivity mass where a band isn't parabolic.", "Spin–orbit coupling on its heavy atoms can change the masses markedly.", "The remaining notes are on the crystal's structure and ground state.", "The ground state's two gaps alone don't show whether spin–orbit coupling has inverted the bands.", "Without spin–orbit coupling, the gap in r²SCAN+rVV10 of a compound of Pb, Bi or Po can be far wider than the real one, as it is in PbTe and Bi₂Te₃.", "With spin–orbit coupling a gap in r²SCAN+rVV10 is usually too narrow, unless the bands are inverted, so it needn't be nearer the real one than the gap without."], "caution": "Some of these results are doubtful; see the notes after them.", "structure": {"cell": {"a": 4.851, "b": 18.226, "c": 8.313}, "sites": [["Ba", "4a", 0, 0.0302, 0], ["Ba", "4a", 0, 0.2066, 0.307], ["Zn", "4a", 0, 0.4148, 0.1421], ["Bi", "4a", 0, 0.1629, 0.7134], ["Sb", "4a", 0, 0.4379, 0.7938]], "relaxed_in": "r²SCAN+rVV10", "starting_structure": "a calculated one from the Open Quantum Materials Database"}, "values": {"electron_mass_mₑ": 0.16, "electron_masses_by_direction_mₑ": {"along b": 0.12, "along c": 0.16, "along a": 0.21}, "electron_density_of_states_mass_mₑ": 0.14, "effective_density_of_conduction_states_at_300_K_per_cm3": 1.3e+18, "conduction_bottom_at": "Γ", "distance_to_the_next_conduction_band_eV": 0.77, "hole_mass_mₑ": 0.3, "hole_masses_by_direction_mₑ": {"along a": 0.14, "along b": 0.51, "along c": 0.84}, "hole_density_of_states_mass_mₑ": 0.36, "effective_density_of_valence_states_at_300_K_per_cm3": 5.3e+18, "valence_top_at": "Γ", "distance_to_the_next_valence_band_eV": 0.08}, "ground_state": {"method": "r²SCAN+rVV10", "program": "dft", "energy_above_hull_meV_per_atom": 60, "magnetic_order": "none"}, "notes_on_the_results": {"notes": ["Spin–orbit coupling may invert these bands, which would make these masses false."], "on_the_method": {"known_error": "Spin–orbit coupling takes much of this crystal's gap, so these masses can be far off, which our tests don't cover."}}, "run_times": {"this_property": ["r²SCAN+rVV10 single point with band energies, 6 runs (10 atoms, 60 k-points): from 19 s (bands at 99 k-points) to 43 s (bands at 320 k-points) on 16 vCPUs (AMD EPYC), summing to 3.0 min.", "BoltzTraP2, band interpolation and Boltzmann transport (10 atoms, 5 bands, 359 irreducible k-points): 9 s on 4 vCPUs (Intel Xeon).", "Together these used 48 vCPU-minutes."]}}